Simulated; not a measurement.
{"series": "CH2CHCH2* + O* → CH2CHCH* + OH*, on the clean faces of conductors", "what_changes": "the face", "about": "These values are gathered from the members' own records, and the series may have further members that aren't given here. A pair of members is compared in the methods that have both. The methods disagree on it if two put it in opposite orders, each by more than any stated margin, and it's otherwise too close to tell if one is within that margin. Signs are counted likewise. A percentage is null where the mean size is within the margin. Agreement between methods doesn't show that they're right.", "quantities": [{"quantity": "the reaction's energy, in eV", "methods_and_checks": ["Plane-wave PAW DFT. rev-vdW-DF2 made the structures and vibrations, from starts that learned potentials proposed, and r²SCAN+rVV10, optB88-vdW and RPBE are single points on those structures. optB88-vdW is close kin to rev-vdW-DF2, so their agreement shows little, and RPBE has no dispersion, so it binds large fragments too weakly. A star marks what is adsorbed. Each fragment is alone in its cell on a clean face, where a film that grows is crowded and rough. Energies are electronic, with no zero-point energy unless they say so. Against 9 binding energies of H, O and small molecules on Ru, Rh and Ir, derived from measurements, the mean absolute error was 0.33 eV (29% of the mean size) in rev-vdW-DF2, 0.49 (43%) in r²SCAN+rVV10, 0.33 (29%) in optB88-vdW and 0.29 (25%) in RPBE. In rev-vdW-DF2, all of them were too strong. RPBE's error is mostly that of NH₃ and two alkanes, which it binds too weakly or not at all. In rev-vdW-DF2, 7 differences between them of over 0.2 eV (0.61 on average) were 25% off, and 100% had the right sign. So rev-vdW-DF2 missed our pass mark (0.2 eV and 25%, with differences under 50% off and 85% right in sign). Trends between faces are barely tested. No measured case had a halogen, a precursor or a large ligand, or was on Mo or a compound."], "members": [{"member": "Co(0001)", "rev-vdW-DF2": 0.31, "r²SCAN+rVV10": 0.22, "optB88-vdW": 0.33, "RPBE": 0.32}, {"member": "Ir(100)", "rev-vdW-DF2": -0.39, "r²SCAN+rVV10": -0.58, "optB88-vdW": -0.27, "RPBE": -0.28}, {"member": "Ir(111)", "rev-vdW-DF2": 0.15, "r²SCAN+rVV10": 0.11, "optB88-vdW": 0.23, "RPBE": 0.19}, {"member": "Ir(211)", "rev-vdW-DF2": 0.2, "r²SCAN+rVV10": 0.17, "optB88-vdW": 0.24, "RPBE": 0.33}, {"member": "Mo(110)", "rev-vdW-DF2": 0.74, "r²SCAN+rVV10": 0.76, "optB88-vdW": 0.75, "RPBE": 0.76}, {"member": "Ni(111)", "rev-vdW-DF2": 0.22, "r²SCAN+rVV10": 0.05, "optB88-vdW": 0.23, "RPBE": 0.25}, {"member": "Pt(111)", "rev-vdW-DF2": 0.16, "r²SCAN+rVV10": 0.16, "optB88-vdW": 0.22, "RPBE": 0.15}, {"member": "Rh(100)", "rev-vdW-DF2": -0.16, "r²SCAN+rVV10": -0.18, "optB88-vdW": -0.11, "RPBE": -0.15}, {"member": "Rh(111)", "rev-vdW-DF2": 0.35, "r²SCAN+rVV10": 0.28, "optB88-vdW": 0.43, "RPBE": 0.49}, {"member": "Rh(211)", "rev-vdW-DF2": 0.15, "r²SCAN+rVV10": 0.03, "optB88-vdW": 0.23, "RPBE": 0.43}, {"member": "Ru(0001)", "rev-vdW-DF2": 0.41, "r²SCAN+rVV10": 0.41, "optB88-vdW": 0.45, "RPBE": 0.4}], "agreement": {"margin": 0.05, "all methods but RPBE": {"on_each_member's_sign": {"agree": 9, "disagree": 0, "too_close_to_tell": 2}, "on_each_pair's_order": {"agree": 42, "disagree": 2, "too_close_to_tell": 11}}, "all methods": {"on_each_member's_sign": {"agree": 9, "disagree": 0, "too_close_to_tell": 2}, "on_each_pair's_order": {"agree": 40, "disagree": 8, "too_close_to_tell": 7}}, "r²SCAN+rVV10 against rev-vdW-DF2": {"on_each_member's_sign": {"agree": 9, "disagree": 0, "too_close_to_tell": 2}, "on_each_pair's_order": {"agree": 43, "disagree": 2, "too_close_to_tell": 10}, "mean_difference": -0.0645, "mean_absolute_difference_as_percent_of_the_mean_size": 23.1, "mean_absolute_difference_in_changes_between_members_as_percent_of_their_mean_size": 25.5}, "optB88-vdW against rev-vdW-DF2": {"on_each_member's_sign": {"agree": 11, "disagree": 0}, "on_each_pair's_order": {"agree": 43, "disagree": 0, "too_close_to_tell": 12}, "mean_difference": 0.0536, "mean_absolute_difference_as_percent_of_the_mean_size": 18.2, "mean_absolute_difference_in_changes_between_members_as_percent_of_their_mean_size": 12.5}, "RPBE against rev-vdW-DF2": {"on_each_member's_sign": {"agree": 11, "disagree": 0}, "on_each_pair's_order": {"agree": 42, "disagree": 3, "too_close_to_tell": 10}, "mean_difference": 0.0682, "mean_absolute_difference_as_percent_of_the_mean_size": 24.4, "mean_absolute_difference_in_changes_between_members_as_percent_of_their_mean_size": 29.5}}}, {"quantity": "the barrier, as the rise from the reactants to the highest of them, the top and the products, in eV", "methods_and_checks": ["Plane-wave PAW DFT. rev-vdW-DF2 made the structures and vibrations, from starts that learned potentials proposed, and r²SCAN+rVV10, optB88-vdW and RPBE are single points on those structures. optB88-vdW is close kin to rev-vdW-DF2, so their agreement shows little, and RPBE has no dispersion, so it binds large fragments too weakly. A star marks what is adsorbed. Each fragment is alone in its cell on a clean face, where a film that grows is crowded and rough. Energies are electronic, with no zero-point energy unless they say so. Against 15 barriers of small molecules on Ru, Rh, Ir and NiAl, derived from measurements (three are those of functionals that match molecular beams, one of them RPBE), the mean absolute error was 0.41 eV (46% of the mean size) in rev-vdW-DF2, 0.50 (55%) in r²SCAN+rVV10, 0.35 (39%) in optB88-vdW and 0.16 (18%) in RPBE. On average rev-vdW-DF2 put the 7 from the gas 0.56 eV (77%) too low, the 5 splittings on the surface 0.29 eV (31%) too low and the 3 recombinations 0.28 eV (22%) too high. In rev-vdW-DF2, 29 differences between them of over 0.2 eV (0.87 on average) were 58% off, and 86% had the right sign. So rev-vdW-DF2 missed our pass mark (0.2 eV and 25%, with differences under 50% off and 85% right in sign). RPBE met it. Trends between faces are barely tested. No measured case had a halogen, a precursor or a large ligand, or was on Mo or a silicide."], "members": [{"member": "Co(0001)", "rev-vdW-DF2": 1.13, "r²SCAN+rVV10": 1.03, "optB88-vdW": 1.19, "RPBE": 1.15}, {"member": "Ir(100)", "rev-vdW-DF2": 0.89, "r²SCAN+rVV10": 0.93, "optB88-vdW": 0.96, "RPBE": 0.98}, {"member": "Ir(111)", "rev-vdW-DF2": 1.38, "r²SCAN+rVV10": 1.49, "optB88-vdW": 1.42, "RPBE": 1.42}, {"member": "Ir(211)", "rev-vdW-DF2": 1.75, "r²SCAN+rVV10": 1.88, "optB88-vdW": 1.79, "RPBE": 1.75}, {"member": "Mo(110)", "rev-vdW-DF2": 1.36, "r²SCAN+rVV10": 1.41, "optB88-vdW": 1.43, "RPBE": 1.41}, {"member": "Ni(111)", "rev-vdW-DF2": 1.23, "r²SCAN+rVV10": 1.14, "optB88-vdW": 1.28, "RPBE": 1.26}, {"member": "Pt(111)", "rev-vdW-DF2": 1.51, "r²SCAN+rVV10": 1.68, "optB88-vdW": 1.51, "RPBE": 1.47}, {"member": "Rh(100)", "rev-vdW-DF2": 1.03, "r²SCAN+rVV10": 1.08, "optB88-vdW": 1.13, "RPBE": 1.13}, {"member": "Rh(111)", "rev-vdW-DF2": 1.48, "r²SCAN+rVV10": 1.54, "optB88-vdW": 1.61, "RPBE": 1.65}, {"member": "Rh(211)", "rev-vdW-DF2": 1.61, "r²SCAN+rVV10": 1.59, "optB88-vdW": 1.72, "RPBE": 2.06}, {"member": "Ru(0001)", "rev-vdW-DF2": 1.46, "r²SCAN+rVV10": 1.53, "optB88-vdW": 1.53, "RPBE": 1.48}], "agreement": {"margin": 0.05, "all methods but RPBE": {"on_each_member's_sign": {"agree": 11, "disagree": 0}, "on_each_pair's_order": {"agree": 46, "disagree": 2, "too_close_to_tell": 7}}, "all methods": {"on_each_member's_sign": {"agree": 11, "disagree": 0}, "on_each_pair's_order": {"agree": 44, "disagree": 3, "too_close_to_tell": 8}}, "r²SCAN+rVV10 against rev-vdW-DF2": {"on_each_member's_sign": {"agree": 11, "disagree": 0}, "on_each_pair's_order": {"agree": 46, "disagree": 1, "too_close_to_tell": 8}, "mean_difference": 0.0427, "mean_absolute_difference_as_percent_of_the_mean_size": 6.0, "mean_absolute_difference_in_changes_between_members_as_percent_of_their_mean_size": 32.2}, "optB88-vdW against rev-vdW-DF2": {"on_each_member's_sign": {"agree": 11, "disagree": 0}, "on_each_pair's_order": {"agree": 51, "disagree": 0, "too_close_to_tell": 4}, "mean_difference": 0.0673, "mean_absolute_difference_as_percent_of_the_mean_size": 5.0, "mean_absolute_difference_in_changes_between_members_as_percent_of_their_mean_size": 13.9}, "RPBE against rev-vdW-DF2": {"on_each_member's_sign": {"agree": 11, "disagree": 0}, "on_each_pair's_order": {"agree": 48, "disagree": 1, "too_close_to_tell": 6}, "mean_difference": 0.0845, "mean_absolute_difference_as_percent_of_the_mean_size": 6.8, "mean_absolute_difference_in_changes_between_members_as_percent_of_their_mean_size": 42.2}}}]}